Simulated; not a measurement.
{"formula": "NbNiAs2", "space_group": "Pnma", "property": "optical response and colour of a metal", "method": {"name": "r²SCAN", "program": "dft", "known_error": "In our tests on 21 metals, its reflectance near 633 nm missed the measured one by 4 percentage points in the median, but by 19 to 28 in copper, TiN and AuAl₂, and in an earlier test by 38 in VN."}, "notes": ["The spectrum is that of independent particles, without local fields or spin–orbit coupling. The free electrons' damping isn't calculated, but taken as 0.1 eV. The transitions between bands are smeared by 0.1 eV, and their lifetimes, which would smooth peaks and dips, are left out.", "A reflectance is a flat surface's at normal incidence, and the colour is that of its mirror reflection in daylight. They and ε are means over polarisations. The film is free-standing and has that mean ε, and the sunlight is AM1.5G. The sphere is far smaller than the wavelength, and a value for a range is a mean over photon energy. The dip is the lowest clear local minimum from 390 to 750 nm, and its place is only rough.", "The lowest plasmon is taken as the first energy at which ε₁ rises through zero with an ε₂ under 2, or under 5 if that zero is sharp. The strongest peak of energy loss can lie far higher. Over 8 eV ε₁ often grazes zero, so the plasmon can be many eV wide, and another zero could have counted. Its energy hasn't been tested against measurement."], "structure": {"cell": {"a": 5.611, "b": 3.5, "c": 12.578}, "sites": [["Nb", "4c", 0.0074, 0.25, 0.1711], ["Ni", "4c", 0.0191, 0.25, 0.4117], ["As", "4c", 0.1474, 0.25, 0.6907], ["As", "4c", 0.1999, 0.25, 0.9629]], "relaxed_in": "r²SCAN", "starting_structure": "a measured one from the Crystallography Open Database"}, "values": {"unscreened_plasma_energy_of_free_electrons_eV": 2.7, "least_unscreened_plasma_energy_over_polarisations_eV": 2.34, "polarisation_of_plasmon_and_onset": "along b", "lowest_plasmon_eV": 20.98, "interband_onset_eV": null, "reflectance_percent": {"450 nm": 44, "550 nm": 47, "633 nm": 49, "650 nm": 49}, "permittivity_at_633_nm": {"ε1": 5.5, "ε2": 19}, "dip_in_reflectance": {"wavelength_nm": 440, "reflectance_percent": 43}, "interband_ε2": {"0.5 eV": 50, "0.75 eV": 44, "1 eV": 39, "1.25 eV": 31, "1.5 eV": 23, "2 eV": 18, "3 eV": 16, "5 eV": 14}, "colour_CIELAB": {"L*": 74, "a*": 1, "b*": 3, "C*": 3}, "sunlight_absorbed_by_an_opaque_piece_percent": 47, "daylight_through_a_10_nm_film_percent": 26, "width_of_hyperbolic_range_eV": 0.0, "absorption_of_a_small_sphere_in_water_um2_per_um3": {"400 to 700 nm": 12, "700 to 1350 nm": 4.9}, "mean_interband_ε2_from_800_to_2500_nm": 37}, "ground_state": {"method": "r²SCAN", "program": "dft", "energy_above_hull_meV_per_atom": 0, "magnetic_order": "none"}, "notes_on_the_results": {"notes": ["The free electrons' plasma energy is 2.70 eV (2.8 along a, 2.9 along b and 2.3 along c). The plasmon is given for light polarised along b, where the crystal conducts best. That polarisation's ε₁ first rises through zero at 0.42 eV, but with an ε₂ of 84 that is too damped to count as a plasmon. The lowest zero that is sharp, or has little loss, is the plasmon at 20.98 eV.", "For light polarised along b, the ε₂ of the transitions between bands is already over 1 at 0.3 eV, the lowest energy that is looked at, so no onset is given. A clear window, in which it stays under 1 just above the plasmon, is looked for only where the plasmon lies under 5 eV.", "At 633 nm, depending on the polarisation, it reflects 48% along a, 52% along b and 48% along c, a contrast of 4 points.", "The absorption of a small sphere of it in water has no strong, clear peak between 0.5 and 5 eV, but rises to 37 μm² per μm³ by 5 eV. The sphere's plasmon needs ε₁ near −3.5 and a small ε₂.", "From 1.01 eV to 1.76 eV, ε₁ is negative for one polarisation and positive for another, and that is the widest of several such stretches. But to count as hyperbolic it has to be larger in size than ε₂ in both, and no such range is 0.05 eV wide. Within that stretch it comes nearest at 1.48 eV, where ε is 4.7 + 21i along a, −5.1 + 28i along b and 6.5 + 22i along c."]}, "run_times": {"this_property": ["r²SCAN single point with independent-particle optics (16 atoms, 252 k-points, 115 empty bands): 65 min on 4 vCPUs (AMD EPYC)."]}}